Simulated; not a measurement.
{"formula": "Ta3C2", "space_group": "P-3m1", "property": "plasma frequency and Fermi velocity", "method": {"name": "r²SCAN", "program": "The DFT code and BoltzTraP2 26.3.1", "known_error": "In our tests on 28 metals, its plasma frequencies missed the measured ones by 13% in the median and were mostly too high, most of all in the magnets Fe and FeSn, at 1.7 and 2.6 times the measured."}, "notes": ["BoltzTraP2 interpolated the bands from 303 irreducible k-points. The sums over the Fermi surface are at 300 K, without spin–orbit coupling. The plasma frequency is Drude's, unscreened. All electrons are taken to have one mean free path λ, which isn't calculated. Correlations that make electrons heavier are left out."], "caution": "The crystal's structure or ground state is in some doubt; see the notes after the results.", "values": {"plasma_frequency_eV": 4.42, "rms_fermi_velocity_1e5_m_per_s": 4.49, "resistivity_times_mean_free_path_1e-16_ohm_m2": 12.0, "lowest_plasma_frequency_eV": 3.87, "highest_plasma_frequency_eV": 4.67, "resistivity_times_mean_free_path_along_best_axis_1e-16_ohm_m2": 10.9, "resistivity_times_mean_free_path_along_worst_axis_1e-16_ohm_m2": 14.9}, "structure": {"cell": {"a": 3.131, "c": 7.544}, "sites": [["Ta", "1a", 0, 0, 0], ["Ta", "2d", "1/3", "2/3", 0.3315], ["C", "2d", "1/3", "2/3", 0.8256]], "relaxed_in": "r²SCAN", "starting_structure": "a calculated one from the Alexandria database"}, "ground_state": {"method": "r²SCAN", "program": "dft", "energy_above_hull_meV_per_atom": 99, "magnetic_order": "none"}, "notes_on_the_results": {"notes": ["The plasma frequency is 4.67 eV in the ab plane and 3.87 along c, with a root mean square of 4.42. On their own k-mesh, these sums have 0.48 states per eV and atom at the Fermi level.", "The resistivity times λ is 10.9 × 10⁻¹⁶ Ω m² in the ab plane and 14.9 along c, with a harmonic mean of 12.0.", "The remaining notes are on the crystal's structure and ground state.", "Another structure of this formula, one from Alexandria in space group R-3m, lies 96 meV per atom below the crystal."]}, "run_times": {"this_property": ["r²SCAN single point with band energies, 3 runs (5 atoms, 882 k-points): from 8 s (bands at 119 k-points) to 10 s (bands at 320 k-points) on 4 vCPUs, summing to 27 s.", "BoltzTraP2, band interpolation and Boltzmann transport, 2 runs (5 atoms, 3 bands): 4 s (119 irreducible k-points) and 6 s (303 irreducible k-points) on 4 vCPUs (Intel Xeon).", "Together these used 2.5 vCPU-minutes."]}}